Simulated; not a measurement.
{"formula": "K3La2YSe6", "space_group": "C2/m", "property": "band gap", "method": {"name": "HSE06, without phonons or spin–orbit coupling, but for the values that name the coupling", "program": "dft", "known_error": "In our tests on 150 semiconductors to which it gave 1 to 4 eV, HSE06 missed the measured gap by 0.3 eV on average, and was up to about 1 eV too narrow in ionic ones."}, "notes": ["The change that spin–orbit coupling makes to the gap is from HSE06 made self-consistent with it.", "In our tests on 16 gaps under 4 eV, HSE06 with the coupling was 0.2 eV narrower than measured on average, and it can be 1 eV narrower in an ionic crystal.", "Coordinates of k are in the reciprocal axes of the conventional cell."], "values": {"band_gap_eV": 2.92, "gap_type": "indirect", "valence_top_at": "Γ", "conduction_bottom_at": "zone-boundary point k = (0, 1, 0)", "least_direct_gap_eV": 3.22, "least_direct_gap_at": "zone-boundary point k = (0.5, 0.5, −0.5)", "band_gap_with_spin_orbit_eV": 2.77, "least_direct_gap_with_spin_orbit_eV": 3.2}, "structure": {"cell": {"a": 7.512, "b": 13.01, "c": 7.953, "beta": 108.38}, "sites": [["K", "2a", 0, 0, 0], ["K", "4g", 0, 0.3315, 0], ["La", "4h", 0, 0.1665, 0.5], ["Y", "2d", 0, 0.5, 0.5], ["Se", "4i", 0.2495, 0, 0.7131], ["Se", "8j", 0.2319, 0.3391, 0.713]], "relaxed_in": "r²SCAN+rVV10", "starting_structure": "a calculated one from the Alexandria database"}, "ground_state": {"method": "r²SCAN+rVV10", "program": "dft", "energy_above_hull_meV_per_atom": 6, "band_gap_eV": 2.49, "magnetic_order": "none"}, "run_times": {"this_property": ["HSE06 single point with band energies, 2 runs (12 atoms): 16 s (18 k-points, bands at 4 k-points) and 20 s (3×3×3 k-mesh, bands at 5 k-points) on 16 vCPUs.", "r²SCAN+SOC single point with band energies (12 atoms, 3×3×3 k-mesh, with a search for the band edges over many further k-points): 21 s on 16 vCPUs (Intel Xeon).", "HSE06+SOC single point with band energies (12 atoms, 18 k-points, bands at 2 k-points): 2.8 min on 32 vCPUs (Intel Xeon).", "r²SCAN single point, 2 runs (12 atoms): 11 s (3×3×3 k-mesh) and 37 s (5×5×5 k-mesh) on 4 vCPUs (Intel Xeon).", "r²SCAN single point with band energies, 2 runs (12 atoms, 3×3×3 k-mesh): 6 s (bands at 47 k-points) and 18 s (bands at 69 k-points) on 16 vCPUs.", "r²SCAN single point with band energies (12 atoms, 3×3×3 k-mesh, bands at 15 k-points): 13 s on 4 vCPUs (AMD EPYC).", "Together these used 1.9 vCPU-hours."]}}